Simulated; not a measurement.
{"formula": "Ag2Au8In3", "space_group": "C2/m", "property": "optical response and colour of a metal", "method": {"name": "r²SCAN", "program": "dft", "known_error": "In our tests on 21 metals, its reflectance near 633 nm missed the measured one by 4 percentage points in the median, but by 19 to 28 in copper, TiN and AuAl₂, and in an earlier test by 38 in VN."}, "notes": ["The spectrum is that of independent particles, without local fields or spin–orbit coupling. The free electrons' damping isn't calculated, but taken as 0.1 eV. The transitions between bands are smeared by 0.1 eV, and their lifetimes, which would smooth peaks and dips, are left out.", "A reflectance is a flat surface's at normal incidence, and the colour is that of its mirror reflection in daylight. They and ε are means over polarisations. The film is free-standing and has that mean ε, and the sunlight is AM1.5G. The sphere is far smaller than the wavelength, and a value for a range is a mean over photon energy.", "r²SCAN puts the filled d bands of Au too high, so any transitions from them begin too low, in a true metal by some tenths of an eV.", "The lowest plasmon is taken as the first energy at which ε₁ rises through zero with an ε₂ under 2, or under 5 if that zero is sharp."], "structure": {"cell": {"a": 10.5, "b": 9.681, "c": 5.261, "beta": 111.37}, "sites": [["Ag", "4i", 0.2893, 0, 0.1209], ["Au", "4i", 0.1448, 0, 0.5537], ["Au", "4i", 0.427, 0, 0.7031], ["Au", "8j", 0.1675, 0.2524, 0.1636], ["In", "2a", 0, 0, 0], ["In", "4h", 0, 0.2555, 0.5]], "relaxed_in": "r²SCAN", "starting_structure": "a calculated one from the Alexandria database"}, "values": {"unscreened_plasma_energy_of_free_electrons_eV": 6.86, "least_unscreened_plasma_energy_over_polarisations_eV": 6.29, "polarisation_of_plasmon_and_onset": "in the direction in which the crystal conducts best", "lowest_plasmon_eV": null, "interband_onset_eV": null, "reflectance_percent": {"450 nm": 65, "550 nm": 73, "633 nm": 79, "650 nm": 79}, "permittivity_at_633_nm": {"ε1": -18, "ε2": 12}, "interband_ε2": {"0.5 eV": 112, "0.75 eV": 51, "1 eV": 28, "1.25 eV": 20, "1.5 eV": 18, "2 eV": 11, "3 eV": 6.8, "5 eV": 4.3}, "plasmonic_quality_−ε1/ε2_at_633_nm": 1.5, "colour_CIELAB": {"L*": 89, "a*": 1, "b*": 7, "C*": 7}, "sunlight_absorbed_by_an_opaque_piece_percent": 21, "daylight_through_a_10_nm_film_percent": 32, "width_of_hyperbolic_range_eV": 0.0, "absorption_of_a_small_sphere_in_water_um2_per_um3": {"400 to 700 nm": 20, "700 to 1350 nm": 2.4}, "mean_interband_ε2_from_800_to_2500_nm": 39}, "ground_state": {"method": "r²SCAN", "program": "dft", "energy_above_hull_meV_per_atom": 74, "magnetic_order": "none"}, "notes_on_the_results": {"notes": ["The free electrons' plasma energy is 6.86 eV (7.6 along b, 6.6 at 30° from c and 6.3 at 52° from a). The plasmon is given for light polarised in the direction in which the crystal conducts best. That polarisation's ε₁ first rises through zero at 8.83 eV, but with an ε₂ of 2.4 that is too damped to count as a plasmon. With such a loss a zero counts only if its width is under a fifth of its energy, and this one's width is more than that energy. That polarisation has no plasmon up to 22 eV.", "For light polarised in the direction in which the crystal conducts best, the ε₂ of the transitions between bands is already over 1 at 0.3 eV, the lowest energy that is looked at, so no onset is given.", "At 633 nm, depending on the polarisation, the reflectance runs from 75 to 82%, a contrast of 7 points.", "The absorption of a small sphere of it in water has no strong, clear peak between 0.5 and 5 eV, but rises to 92 μm² per μm³ by 5 eV. The sphere's plasmon needs ε₁ near −3.5 and a small ε₂.", "From 5.94 eV to 6.35 eV, ε₁ is negative for one polarisation and positive for another. But to count as hyperbolic it has to be larger in size than ε₂ in both, and no such range is 0.05 eV wide. Within that stretch it comes nearest at 6.12 eV, where ε is −0.53 + 4.2i along b and 0.08 + 3.8i nearly perpendicular to the ab plane."]}, "run_times": {"this_property": ["r²SCAN single point with independent-particle optics (13 atoms, 256 k-points, 128-point k-mesh for the optics, 190 bands, k·p interpolation between the k-points): 43 s on 16 vCPUs (AMD EPYC)."]}}